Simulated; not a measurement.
{"formula": "NdSmGeI2", "space_group": "P3m1", "property": "band gap", "method": {"name": "HSE06, without phonons or spin–orbit coupling", "program": "our DFT code", "known_error": "We have no test on a narrow gap among heavy atoms with 4f electrons in the core, and in our tests on 56 compounds of Tl, Pb or Bi, HSE06 without spin–orbit coupling missed the measured gap by 0.5 eV on average, and was usually too wide."}, "notes": ["Real 4f levels can lie within the gap, and absorb light below it.", "The remaining notes are on the crystal's structure and ground state.", "Nd and Sm are calculated as trivalent, with their 4f electrons held in the core, so those moments and levels are left out. Their PAW files are pslibrary's, regenerated with an added f projector that was set by agreement with VASP.", "The ground state's values with spin–orbit coupling are our DFT code's without it, plus the changes that VASP finds in r²SCAN, since our DFT code can't add it with our PAW files that hold 4f electrons in the core."], "caution": "Some of these results are doubtful; see the notes after them.", "values": {"band_gap_eV": 0.4, "gap_type": "indirect", "valence_top_at": "Γ", "conduction_bottom_at": "M", "least_direct_gap_eV": 0.72, "least_direct_gap_at": "M", "band_gap_with_spin_orbit_eV": null}, "structure": {"cell": {"a": 4.318, "c": 10.748}, "sites": [["Nd", "1a", 0, 0, 0], ["Sm", "1b", "1/3", "2/3", 0.3014], ["Ge", "1c", "2/3", "1/3", 0.1528], ["I", "1a", 0, 0, 0.4881], ["I", "1b", "1/3", "2/3", 0.8083]], "relaxed_in": "r²SCAN+rVV10", "starting_structure": "a calculated one from the Open Quantum Materials Database"}, "ground_state": {"method": "r²SCAN+rVV10", "program": "our DFT code", "energy_above_hull_meV_per_atom": 3, "band_gap_eV": 0.24, "band_gap_with_spin_orbit_eV": 0.13, "magnetic_order_without_4f_moments": "none"}, "notes_on_the_results": {"notes": ["The gap with spin–orbit coupling isn't calculated, since our PAW files with 4f electrons in the core are only scalar-relativistic. The change that VASP finds in the ground state's gap can't stand in for it, since that gap is closed or may be inverted.", "Spin–orbit coupling, which is left out, may narrow this gap, or close or invert one so narrow.", "The remaining notes are on the crystal's structure and ground state.", "Sm's empty 4f level may really lie below the conduction band, and narrow the gap. Sm is really divalent in salts such as its diiodide, but is held trivalent here. So this crystal may really lie above a mixture that holds Sm²⁺. Nd is really divalent in salts such as its diiodide, but is held trivalent here. So this crystal may really lie above a mixture that holds Nd²⁺.", "The ground state's band edges weren't searched for again with spin–orbit coupling, so its gap with that may be too wide."]}, "run_times": {"this_property": ["Our DFT code, HSE06 single point with band energies, 2 runs (5 atoms, 144 k-points): 2.7 min (bands at 4 k-points) and 3.9 min (bands at 6 k-points) on 16 vCPUs (Intel Xeon)."]}}